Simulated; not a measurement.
{"formula": "Sr2Ga2S5", "space_group": "Pbca", "property": "band gap", "method": {"name": "HSE06, without phonons or spin–orbit coupling, but for the values that name the coupling", "program": "dft", "known_error": "In our tests on 150 semiconductors to which it gave 1 to 4 eV, HSE06 missed the measured gap by 0.3 eV on average, and was up to about 1 eV too narrow in ionic ones."}, "structure": {"cell": {"a": 11.202, "b": 12.569, "c": 12.065}, "sites": [["Sr", "8c", -0.0005, 0.1972, 0.0236], ["Sr", "8c", 0.2478, 0.191, 0.7455], ["Ga", "8c", 0.06, 0.5485, 0.2039], ["Ga", "8c", 0.2245, 0.0273, 0.4633], ["S", "8c", 0.0067, 0.7181, 0.2235], ["S", "8c", 0.0709, 0.5635, 0.8834], ["S", "8c", 0.0964, 0.0243, 0.8788], ["S", "8c", 0.2355, 0.2045, 0.4851], ["S", "8c", 0.2484, 0.0396, 0.1375]], "relaxed_in": "r²SCAN", "starting_structure": "a measured one from the Crystallography Open Database"}, "values": {"band_gap_eV": 3.72, "gap_type": "direct", "valence_top_at": "Γ", "conduction_bottom_at": "Γ", "least_direct_gap_eV": 3.72, "band_gap_with_spin_orbit_eV": 3.71}, "ground_state": {"method": "r²SCAN", "program": "dft", "energy_above_hull_meV_per_atom": 7, "band_gap_eV": 3.16, "magnetic_order": "none"}, "notes_on_the_results": {"notes": ["The gap with spin–orbit coupling is HSE06's, less the 0.01 eV that the coupling takes from the gap in r²SCAN on this structure."]}, "run_times": {"this_property": ["HSE06 single point with band energies (72 atoms, 2 k-points, bands at 6 k-points): 1.9 min on 32 vCPUs (AMD EPYC).", "r²SCAN+SOC single point with band energies (72 atoms, 8 k-points, with a search for the band edges over many further k-points): 2.0 min on 16 vCPUs (AMD EPYC).", "Together these used 93 vCPU-minutes.", "Of these, the runs added for a study of the band edges with spin–orbit coupling (methods run: r²SCAN+SOC) used 32 vCPU-minutes.", "A calculation may also rest on runs that weren't added for it."]}}